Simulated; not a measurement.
{"series": "Cd in place of Zn at the dislocations of ZnO", "what_changes": "the dislocation", "about": "These values are gathered from the members' own records, and the series may have further members that aren't given here. A pair of members is compared in the methods that have both. The methods disagree on it if two put it in opposite orders, each by more than any stated margin, and it's otherwise too close to tell if one is within that margin. Signs are counted likewise. A percentage is null where the mean size is within the margin. Agreement between methods doesn't show that they're right.", "quantities": [{"quantity": "the binding energy at the best place found, with the Fermi level at mid-gap unless a note says otherwise, in eV (positive for attraction)", "methods_and_checks": ["Plane-wave PAW DFT, on periodic arrays of dislocations 1 to 4 nm apart. r²SCAN relaxed the structures, and the other methods are single points. This kind of calculation missed its small check against measurements. In Si, r²SCAN binds neutral O 44% and neutral B 90% more strongly than measured, and neutral Au 53% more weakly, though measurements average over sites. A weaker check of sites, mostly against images of nitride alloys, passed with 9 of 10: in eight cases in GaN, AlN and diamond (four from one experiment) r²SCAN puts the solute on the observed side of the core, as its size alone would, and in GaN it picks the dislocation that gathers more Al, but not the one that gathers more Mg. Binding energies in other hosts, and the charge levels, are unchecked."], "members": [{"member": "perfect basal screw dislocation (shuffle set)", "r²SCAN": 0.53, "HSE06": 0.53, "dielectric-dependent r²SCAN hybrid": 0.56}, {"member": "threading edge (a-type) dislocation (8 ring)", "r²SCAN": 0.89, "HSE06": 0.89, "dielectric-dependent r²SCAN hybrid": 0.94}, {"member": "threading screw (c-type) dislocation", "r²SCAN": 1.14, "HSE06": 1.14, "dielectric-dependent r²SCAN hybrid": 1.2}, {"member": "threading mixed (a+c) dislocation", "note": "Its record lists doubts.", "r²SCAN": 0.57, "HSE06": 0.58, "dielectric-dependent r²SCAN hybrid": 0.62}], "agreement": {"margin": 0.03, "all methods": {"on_each_member's_sign": {"agree": 4, "disagree": 0}, "on_each_pair's_order": {"agree": 6, "disagree": 0}}, "HSE06 against r²SCAN": {"on_each_member's_sign": {"agree": 4, "disagree": 0}, "on_each_pair's_order": {"agree": 6, "disagree": 0}, "mean_difference": 0.0025, "mean_absolute_difference_as_percent_of_the_mean_size": 0.3, "mean_absolute_difference_in_changes_between_members_as_percent_of_their_mean_size": 1.4}, "dielectric-dependent r²SCAN hybrid against r²SCAN": {"on_each_member's_sign": {"agree": 4, "disagree": 0}, "on_each_pair's_order": {"agree": 6, "disagree": 0}, "mean_difference": 0.0475, "mean_absolute_difference_as_percent_of_the_mean_size": 6.1, "mean_absolute_difference_in_changes_between_members_as_percent_of_their_mean_size": 4.2}}}]}